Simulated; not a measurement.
{"formula": "Ta2Co3Ge", "space_group": "P6_3/mmc", "property": "relaxed structure and formation energy", "method": {"name": "r²SCAN", "program": "dft", "known_error": "On magnetic metals in our tests, it missed measured formation enthalpies by 0.08 eV per atom and volumes by 2% on average. Its competing phases and elements may have used any of our builds. Put on one zero, their energies agreed within 0.13 meV per atom in nine of ten, but about one magnetic run in fifty ended in another state."}, "notes": ["A learned potential took the relaxation's first steps, and DFT finished it. No distortion of lower symmetry was looked for, except any that an order of spins or orbitals brings, so the crystal may be unstable against one.", "The values with spin–orbit coupling rest on a further run, with no atom moved and the spins started along c. All the others leave it out.", "The hull is built from a list of measured and predicted phases of these elements, in the same method. Most of those were relaxed by a learned potential and then loosely by DFT, which in a few left the potential's cell as it was.", "In our tests the cohesive energies of 22 transition metals missed by 0.4 eV per atom on average, and a compound carries its elements' errors in proportion.", "The states at the Fermi level are averaged over about 0.1 eV.", "The formation energy is relative to bcc Ta, ferromagnetic fcc Co (lower in r²SCAN than its usual form) and diamond Ge.", "Our list of phases has no other structure of this formula, so none was compared.", "The relaxed crystal is itself among the listed phases, one from the Materials Project.", "r²SCAN puts the magnetic metals Cr, Fe and Co too low in energy beside many of their compounds, so one that has been made can seem unstable, most of all where that element is among its competing phases. In our tests, the formation energies of CoSb, Co₂P, Zr₂Co, HfCo₂, FeGe, FeSi and Cr₃Si lay about 0.1 to 0.2 eV per atom above measured ones, but those of Pt's alloys with Cr or Fe (CrPt₃, FePt, FePt₃ and Fe₃Pt) lay about as far below.", "r²SCAN can give a metal moments that are too large, or that the real one lacks, and can choose the wrong order."], "structure": {"cell": {"a": 4.85, "c": 7.624}, "sites": [["Ta", "4f", "1/3", "2/3", 0.0603], ["Co", "6h", 0.8287, 0.6574, 0.25], ["Ge", "2a", 0, 0, 0]], "relaxed_in": "r²SCAN", "before_relaxation": {"source": "a calculated one from the Materials Project", "space_group": "P6_3/mmc", "cell": {"a": 4.85, "c": 7.581}, "sites": [["Ta", "4f", "1/3", "2/3", 0.0608], ["Co", "6h", 0.8287, 0.6574, 0.25], ["Ge", "2a", 0, 0, 0]]}}, "values": {"formation_energy_eV_per_atom": -0.229, "energy_above_hull_meV_per_atom": 77, "cohesive_energy_eV_per_atom": 5.89, "band_gap_eV": 0.0, "states_at_fermi_level_per_eV_per_atom": 0.89, "unenhanced_sommerfeld_coefficient_mJ_per_K2_per_mol_of_atoms": 2.1, "density_g_per_cm3": 13.07, "volume_Å3_per_atom": 12.94, "magnetic_order": "antiferromagnetic", "kind_of_order_is_decided_in_this_method": true, "net_moment_μB_per_formula_unit": 0.0, "formation_energy_with_spin_orbit_eV_per_atom": -0.233, "band_gap_with_spin_orbit_eV": 0.0, "states_at_fermi_level_with_spin_orbit_per_eV_per_atom": 0.88, "dimensions_of_bonding": 3, "is_polar": false, "nearest_neighbours_Å": {"Co–Co": 2.36, "Co–Ge": 2.39, "Ta–Co": 2.73}, "neighbours": {"Ta": "9 Co (3 at 2.73 and 6 at 2.82 Å), 3 Ge at 2.84 Å and 4 Ta (1 at 2.89 and 3 at 2.95 Å)", "Co": "4 Co (2 at 2.36 and 2 at 2.49 Å), 2 Ge at 2.39 Å and 6 Ta (2 at 2.73 and 4 at 2.82 Å) [icosahedron]", "Ge": "6 Co at 2.39 Å and 6 Ta at 2.84 Å [icosahedron]"}, "shortest_distances_of_other_pairs_Å": {"Ge–Ge": 3.81}, "lowest_mixture_of_other_formulas": [{"formula": "TaCoGe", "space_group": "F-43m", "share_of_atoms": 0.5, "formation_energy_eV_per_atom": -0.474, "structure_is_from": "Alexandria"}, {"formula": "TaCo", "space_group": "Pm-3m", "share_of_atoms": 0.333, "formation_energy_eV_per_atom": -0.207, "structure_is_from": "the Materials Project"}, {"formula": "Co", "share_of_atoms": 0.167}], "energy_above_that_mixture_meV_per_atom": 77}, "run_times": {"relaxation_and_ground_state": ["The learned potential PET-OMat, first guess at the structure, which DFT may not use (12 atoms): 20 s on 4 vCPUs (AMD EPYC).", "r²SCAN single point, 6 runs: from 12 s (12 atoms, 384 k-points, light settings) to 1.9 min (24 atoms, 192 k-points, spin-polarised, light settings) on 4 vCPUs, summing to 4.8 min.", "r²SCAN single point, 11 runs (spin-polarised): from 26 s (12 atoms, 600 k-points) to 1.7 min (12 atoms, 384 k-points, light settings) on 16 vCPUs (AMD EPYC), summing to 9.4 min.", "r²SCAN relaxation (12 atoms, 320 k-points, spin-polarised, 5 steps): 31 s on 4 vCPUs (Intel Xeon 6975P-C).", "r²SCAN relaxation, 2 runs (spin-polarised): 37 s (12 atoms, 320 k-points, 6 steps) and 43 s (24 atoms, 128 k-points, 5 steps) on 16 vCPUs (AMD EPYC).", "r²SCAN single point (12 atoms, 75 k-points, spin-polarised): 6.1 min on 4 vCPUs (AMD EPYC).", "r²SCAN single point with band energies (24 atoms, 350 k-points, bands at 162 k-points, spin-polarised): 2.1 min on 16 vCPUs (AMD EPYC).", "r²SCAN single point with density of states (24 atoms, 72 k-points, 576-point k-mesh for the density of states, spin-polarised): 39 s on 16 vCPUs (AMD EPYC).", "r²SCAN+SOC single point with density of states (24 atoms, 72 k-points, 576-point k-mesh for the density of states): 3.1 min on 16 vCPUs (AMD EPYC).", "Together these used 5.2 vCPU-hours."]}}